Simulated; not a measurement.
{"formula": "SrNi2In", "space_group": "Pmma", "property": "Bader charges", "method": {"name": "r²SCAN, with Bader's analysis of the density", "program": "our DFT code", "known_error": "In our tests on over 100 crystals, our DFT code's and VASP's mean charges of an element differed by 0.01 e in the median, and by about 0.3 e at most, in perchlorates, where our DFT code's match a calculation with all the electrons."}, "notes": ["A Bader charge is not an oxidation state: in a salt it's usually smaller, and in an alloy it also counts how the atoms share the space.", "Our own script averages the atoms' charges, and gives any maximum of the density on a bond between two like atoms of a non-metal or metalloid to those atoms.", "Electrons between the atoms, as in an electride, count as an atom's unless the density has a maximum there."], "caution": "The crystal's structure or ground state is in some doubt; see the notes after the results.", "structure": {"cell": {"a": 5.293, "b": 4.052, "c": 7.425}, "sites": [["Sr", "2e", 0.25, 0, 0.2991], ["Ni", "2b", 0, 0.5, 0], ["Ni", "2e", 0.25, 0, 0.9172], ["In", "2f", 0.25, 0.5, 0.6919]], "relaxed_in": "r²SCAN", "starting_structure": "a calculated one from the Open Quantum Materials Database"}, "values": {"mean_charges_e": {"Sr": 1.28, "Ni": -0.41, "In": -0.46}, "mean_basin_volumes_Å3": {"Sr": 19.1, "Ni": 15.4, "In": 29.8}}, "ground_state": {"method": "r²SCAN", "program": "our DFT code", "energy_above_hull_meV_per_atom": 79, "magnetic_order": "ferromagnetic", "kind_of_order_is_decided_in_this_method": false}, "notes_on_the_results": {"notes": ["The remaining notes are on the crystal's structure and ground state.", "The magnetic order is undecided, since the lowest states are too close to rank with confidence. DFT often gives a metal weak moments that the real one lacks, so this one's may not be real."]}, "run_times": {"this_property": ["Our DFT code, r²SCAN single point with Bader charges (8 atoms, 540 k-points, spin-polarised): 49 s on 16 vCPUs (AMD EPYC)."]}}